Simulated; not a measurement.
{"material": "amorphous HfAl₂O₅", "defect": "Cd in place of Al", "method": "These results are calculated by density functional theory, in the hybrid HSE06 unless a key names another functional. The film is modelled by 6 periodic cells, with no surface, which were chosen from 8 for a low energy and a wide gap. First the learned potential PET-MAD-S 1.6 quenched them from the melt at about 70 K/ps, with springs to keep hot anions from pairing. r²SCAN then aged each by keeping whichever of over 100 local disturbances lowered it, and r²SCAN+rVV10 relaxed it to zero stress. Plain r²SCAN then relaxed its atoms once more. Each site is a random Al atom of a cell. The film only relaxes about the defect, and isn't melted or annealed with it, so an impurity that was there during growth may be bonded otherwise. Our plane-wave PAW DFT code relaxed each charge at fixed volume and spin, first in r²SCAN (500 eV) from distorted starts and from the neighbouring charges' structures, and then in HSE06 (450 eV) from the best of those, at the k-point (¼, ¼, ¼), with Γ too for the band edges. Spin–orbit coupling and zero-point motion are left out. Charged cells have Kumagai and Oba's correction, and vertical levels that of Gake et al., both in our own code, with the film's dielectric constants from perturbation theory in r²SCAN, at Γ in one to three of its cells.", "known_error": "In our tests, mostly on vacancies, H and main-group guests in oxides and nitrides, a site's thermodynamic level in HSE06 moved by 0.05 eV in VASP at the same structures (root mean square), by 0.2 in a cell four times as large, and by 0.2 with 60% more starts, which moved a mean of six sites by 0.1. Most hardly moved, and a few by 1 eV or more. Those starts moved HSE06's vertical levels by 0.4 eV, and formation energies in both HSE06 and r²SCAN by 0.2, apart from two sites in Si₃N₄. Where we compared them, HSE06's gaps of such cells lay from about 1.5 eV under measured ones (SiO₂ and AlN) to about 1 over (Nb₂O₅), so whether a level near an edge is in a real film's gap isn't settled.", "check_against_measurements": "In HSE06, eleven vertical levels in amorphous oxides were 0.9 eV from measured absorption, photoemission and detrapping energies (root mean square), which misses our bar of 0.6, though an absorption also has the attraction that these leave out. The error in a change was 1.2 eV, against 2.1 for predicting none. HSE06's thermodynamic levels in two silicate glasses failed against redox potentials in melts: under 80% of pairs were in order, and changes were worse than predicting none. A melt compensates each charge and these cells don't, and the errors follow the defect's charge, by about 1 eV for each unit.", "definitions": "A level is the Fermi level at which two relaxed charges are equal in energy, whatever barrier lies between them. A vertical level keeps the atoms of its first charge, and has no attraction between electron and hole. Each method's edges are its own highest filled and lowest empty levels of the same cell with nothing added. They can be tail states, and they and the film's own traps can lie on the miscoordinated atoms that a fast quench leaves. U is the level at which a charge gains an electron less that at which it loses one. It is given only at sites where every carrier is on or beside the defect, and the spin on the Cd changes in both steps with no bond between anions made or broken, so its mean needn't be the difference of the mean levels. A carrier counts as spread if under about half of it lies in a sphere of 15 atoms' volume. So small a cell can't hold a shallow, hydrogen-like state. A state with no unpaired electron is spin-restricted. Each method has its own state of each charge, which is the lowest that it found, except that one with a spread carrier has to be 0.7 eV lower to count, and one with a carrier trapped elsewhere 0.5 eV. Charges that weren't tried can be lower, as the film itself can trap further carriers. A bond is any contact within 0.45 Å of the covalent radii's sum that no third atom bridges at over 80°. Formation energies have the Fermi level at the method's own valence edge, and exchange atoms with hcp Cd and fcc Al. They leave out what the glass itself gained, where undoing the defect shows a gain. If the Cd held all the change, its formal valence would be the charge plus 3.", "charges_tried": ["0", "−1"], "sites": 6, "levels": [{"charges": "0/−1", "above_valence_edge_in_hse06_ev": {"mean": 1.0, "standard_deviation": 0.21, "sites": 6}, "below_conduction_edge_in_hse06_ev": {"mean": 4.74, "standard_deviation": 0.27, "sites": 6}, "above_valence_edge_by_site_in_hse06_ev": [1.28, 0.86, 0.67, 0.97, 1.05, 1.14], "above_valence_edge_where_all_carriers_are_on_or_beside_the_defect_in_hse06_ev": {"mean": 0.93, "standard_deviation": 0.31, "sites": 3}, "above_valence_edge_in_r2scan_ev": {"mean": 0.37, "standard_deviation": 0.08, "sites": 6}, "notes_on_hse06": ["At 3 of the 6 sites the spin changes on the atoms beside the Cd, and hardly on the Cd itself.", "At 3 of the 6 sites a carrier lies mainly on the film's atoms beyond the defect's first neighbours at charge 0, in a trap that the film has anyway or that the defect made."]}], "vertical_levels": [{"from_charge": "0", "to_charge": "−1", "above_valence_edge_in_hse06_ev": {"mean": 2.45, "standard_deviation": 0.57, "sites": 3}, "below_conduction_edge_in_hse06_ev": {"mean": 3.41, "standard_deviation": 0.45, "sites": 3}, "above_valence_edge_by_site_in_hse06_ev": [3.06, 2.34, 1.95, null, null, null], "notes_on_hse06": ["At 3 of the 6 sites there is no value, as a carrier lay away from the defect, the orbital nearest the gap wasn't the defect's, the changed state wasn't found on it, or a calculation failed. The mean leaves such sites out."]}, {"from_charge": "−1", "to_charge": "0", "above_valence_edge_in_hse06_ev": {"mean": 0.02, "sites": 1}, "below_conduction_edge_in_hse06_ev": {"mean": 5.86, "sites": 1}, "above_valence_edge_by_site_in_hse06_ev": [null, 0.02, null, null, null, null], "notes_on_hse06": ["At 5 of the 6 sites there is no value, as a carrier lay away from the defect, the orbital nearest the gap wasn't the defect's, the changed state wasn't found on it, or a calculation failed. The mean leaves such sites out."]}], "states_in_hse06": [{"charge": "0", "sites_by_where_its_carriers_lie": {"on or beside the defect": 3, "some trapped elsewhere in the film": 3}, "sites_where_it_is_the_lowest_of_the_charges_tried_somewhere_in_the_gap": 6, "sites_by_unpaired_electrons": {"1": 6}, "sites_by_element_with_most_spin": {"O": 6}, "the_guests_spin_and_bonds_are_of": "the 3 of these sites with no carrier elsewhere", "spin_on_the_added_Cd_where_the_state_has_unpaired_electrons": {"mean": 0.02, "standard_deviation": 0.01, "sites": 3}, "bonds_of_the_added_Cd": {"O": {"mean_number": 5.3, "mean_length_angstrom": 2.21}}, "formation_energy_in_r2scan_ev": {"mean": 6.83, "standard_deviation": 0.74, "sites": 6}}, {"charge": "−1", "sites_where_it_is_the_lowest_of_the_charges_tried_somewhere_in_the_gap": 6, "sites_by_unpaired_electrons": {"0": 6}, "bonds_of_the_added_Cd": {"O": {"mean_number": 4.8, "mean_length_angstrom": 2.2}}, "formation_energy_in_r2scan_ev": {"mean": 7.2, "standard_deviation": 0.76, "sites": 6}}], "film": {"cells": 6, "atoms_in_a_cell": {"Al": 28, "Hf": 14, "O": 70}, "atoms_of_all_its_cells_by_number_of_bonds_in_r2scan": {"Al": {"4": 67, "5": 84, "6": 17}, "Hf": {"5": 4, "6": 35, "7": 39, "8": 6}, "O": {"2": 12, "3": 315, "4": 93}}, "density_in_r2scan_rvv10_g_per_cm3": 5.79, "static_dielectric_constant_in_r2scan": 13.41, "electronic_dielectric_constant_in_r2scan": 3.41, "gap_in_hse06_ev": 5.73, "gap_in_r2scan_ev": 4.59, "cells_found_to_trap_one_hole_stably_with_nothing_added_in_hse06": "6 of 6", "level_of_that_hole_above_valence_edge_in_hse06_ev": {"mean": 0.83, "standard_deviation": 0.22, "sites": 6}, "cells_found_to_trap_one_electron_stably_with_nothing_added_in_hse06": "6 of 6", "level_of_that_electron_above_valence_edge_in_hse06_ev": {"mean": 5.22, "standard_deviation": 0.3, "sites": 6}}, "run_times": ["a batch of r²SCAN relaxations in our DFT code, 46 runs (112 atoms): 14 to 804 s each on 16 vCPUs (AMD EPYC).", "a batch of r²SCAN single points in our DFT code, 6 runs (112 atoms): 10 to 14 s each on 16 vCPUs (AMD EPYC).", "a batch of HSE06 relaxations in our DFT code, 25 runs (112 atoms): 90 to 2,433 s each on 16 vCPUs (AMD EPYC).", "a batch of HSE06 single points in our DFT code, 9 runs (112 atoms): 27 to 408 s each on 16 vCPUs (AMD EPYC)."]}